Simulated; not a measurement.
{"formula": "EuBi3O4Cl4", "space_group": "Pmm2", "property": "electric field gradients and quadrupole couplings", "method": {"name": "r²SCAN+rVV10", "program": "dft", "known_error": "In our tests on 74 crystals, none a known magnet or with a U, 83 quadrupole couplings lay typically 10% from the measured ones, but small ones can be far off, and in four salts with nearly degenerate d orbitals Fe's Mössbauer splittings were mostly 1.6 to 3 times too large."}, "notes": ["The gradients are for atoms at rest. Vzz is the tensor's principal value of largest size. A coupling is the size of eQVzz/h, for the isotope's tabulated quadrupole moment Q (Stone, IAEA, INDC(NDS)-0833, 2021, and for Bi arXiv:2503.19488). A site's number counts its element's sites in the structure's order. The gradients are calculated with harder PAW data than usual, which can change the gradients at elements other than Bi by about a tenth.", "Spin–orbit coupling is left out, which can move the gradients at and beside Eu and Bi. In our tests it moved some heavy elements' by next to nothing, and Bi's in Bi₂Se₃ by over half.", "The gradients are those of the magnetic state, whose order, uneven filling of the orbitals or slight distortion can give a site a gradient or an asymmetry that the structure's symmetry forbids. Where it makes a site's atoms differ, the largest is given. An NQR line leaves out the hyperfine field of that order, which would split it.", "The remaining notes are on the crystal's structure and ground state.", "r²SCAN puts Eu's filled 4f levels too high, which narrows the gap of a compound of divalent Eu or closes it, and its volume can be 5% too small. It also binds trivalent Eu too weakly, by about 0.6 eV for each Eu atom beyond its usual error, in our test against measurement.", "Beside the open 4f shell of trivalent Ce, Eu or Yb, the gap in r²SCAN+rVV10 usually opens at the 4f levels, and was 4 to 8 times too narrow in our tests on five oxides.", "r²SCAN+rVV10 can choose the wrong magnetic order, or give one to a crystal that really has none."], "caution": "The crystal's structure or ground state is in some doubt; see the notes after the results.", "structure": {"cell": {"a": 3.882, "b": 7.794, "c": 7.277}, "sites": [["Eu", "1a", 0, 0, 0], ["Bi", "1b", 0, 0.5, 0.0176], ["Bi", "2h", 0.5, 0.2467, 0.3512], ["O", "1c", 0.5, 0, 0.1848], ["O", "1d", 0.5, 0.5, 0.1808], ["O", "2g", 0, 0.2537, 0.1818], ["Cl", "1a", 0, 0, 0.5454], ["Cl", "1b", 0, 0.5, 0.5403], ["Cl", "2h", 0.5, 0.2338, 0.8342]], "relaxed_in": "r²SCAN+rVV10", "starting_structure": "a calculated one, made by putting other elements into a structure from the Materials Project or the Crystallography Open Database and relaxing it with the learned potential PET-OMat"}, "values": {"sites": {"Eu": {"Vzz_1e21_V_per_m2": null}, "Bi1": {"Vzz_1e21_V_per_m2": -22.2, "asymmetry": 0.21, "Vzz_axis": "along c", "isotope": "209Bi", "quadrupole_coupling_size_MHz": 226, "highest_NQR_line_MHz": 37.6}, "Bi2": {"Vzz_1e21_V_per_m2": -17.4, "asymmetry": 0.11, "Vzz_axis": "at 40° to its shortest bond (to O)", "isotope": "209Bi", "quadrupole_coupling_size_MHz": 177, "highest_NQR_line_MHz": 29.5}, "O1": {"Vzz_1e21_V_per_m2": 3.38, "asymmetry": 0.8, "isotope": "17O", "quadrupole_coupling_size_MHz": 2.09, "highest_NQR_line_MHz": 0.572}, "O2": {"Vzz_1e21_V_per_m2": 0.73, "asymmetry": 0.39, "isotope": "17O", "quadrupole_coupling_size_MHz": 0.454, "highest_NQR_line_MHz": 0.132}, "O3": {"Vzz_1e21_V_per_m2": -3.66, "asymmetry": 0.15, "isotope": "17O", "quadrupole_coupling_size_MHz": 2.27, "highest_NQR_line_MHz": 0.677}, "Cl1": {"Vzz_1e21_V_per_m2": -0.56, "asymmetry": 0.07, "isotope": "35Cl", "quadrupole_coupling_size_MHz": 1.11, "highest_NQR_line_MHz": 0.554}, "Cl2": {"Vzz_1e21_V_per_m2": -2.48, "asymmetry": 0.29, "isotope": "35Cl", "quadrupole_coupling_size_MHz": 4.9, "highest_NQR_line_MHz": 2.49}, "Cl3": {"Vzz_1e21_V_per_m2": -3.88, "asymmetry": 0.03, "isotope": "35Cl", "quadrupole_coupling_size_MHz": 7.67, "highest_NQR_line_MHz": 3.84}}}, "ground_state": {"method": "r²SCAN+rVV10", "program": "dft", "energy_above_hull_meV_per_atom": 0, "magnetic_order": "ferromagnetic", "kind_of_order_is_decided_in_this_method": false}, "notes_on_the_results": {"notes": ["In 10²¹ V/m², Vzz comes out as +6.84 (asymmetry 0.22) at Eu. That isn't given as a value, since the f shell isn't half full, and this calculation can't be relied on for which of its orbitals are filled.", "By Löwdin's projections, Bi1's p orbital along the axis of Vzz holds 0.63 electrons, and the two across it 0.53 each on average; Bi2's p orbital along the axis of Vzz holds 0.59 electrons, and the two across it 0.54 each on average. These counts move charge from anions to cations, so they compare only between sites with like neighbours, and to about 0.03 electron. In our tests an imbalance of under 0.2 electron followed the gradient poorly.", "The remaining notes are on the crystal's structure and ground state.", "The crystal's strongest bonds, judged by their lengths, formed layers before its relaxation, and now form a three-dimensional network.", "Its Eu has a moment of about 6 μB, which marks it as trivalent, or nearly so. The real trivalent ion has no moment in its ground state, since its orbital moment, which is left out here, cancels its spin. r²SCAN+rVV10 also puts its one empty majority-spin 4f level at or just above the Fermi level, which closes any real gap or makes it far too narrow.", "The magnetic order is undecided, since the lowest states are too close to rank with confidence.", "The gap depends on the order: in r²SCAN+rVV10 and on the same k-points, another state, with opposed spins and no net moment, has a gap that is 0.05 eV wider."]}, "run_times": {"this_property": ["r²SCAN+rVV10 single point with electric field gradients (12 atoms, 200 k-points, spin-polarised, 800 eV cutoff): 4.4 min on 16 vCPUs (Intel Xeon).", "r²SCAN+rVV10 single point (12 atoms, 200 k-points, spin-polarised): 57 s on 16 vCPUs (Intel Xeon).", "Together these used 85 vCPU-minutes."]}}